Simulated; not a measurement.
{"subject": "Diffusion of Be along the coincidence interface of Mo(110) with β-Si3N4(0001)", "series": ["Solutes and the host's own atoms diffusing along the coincidence interface of Mo(110) with β-Si3N4(0001), in which the moving element changes", "Diffusion of Be along interfaces of Mo (bcc), in which the liner or cap changes"], "method": "Plane-wave PAW r²SCAN, at a cutoff of 510 eV, with no spin–orbit coupling, zero-point energy, tunnelling or entropy. The periodic cell has 202 sites and one defect, 7.7 Å from its images. Its size is fixed, as are the atoms at its second interface, 13.0 Å away through the Mo and 12.1 Å on the other side. The perfect crystal's cell has 128 sites, and meshes that are about as dense. A learned potential proposed the defect's forms and the hops between them, some of several atoms at once, from 4.5 Å into the Mo, where heights are negative, to 1.0 Å beyond the interface. The guest wasn't tried on the sites of the Si3N4 or inside that, where it may lie lower. An optimiser of ours then relaxed on r²SCAN's forces the forms that might be lowest, and the forms and saddles of the lowest routes, aiming at 0.03 eV/Å, on 3 k-points and with a Gaussian smearing of 0.25 eV. Those runs had no spin. It passed by those of the host's hops that the potential, corrected by the case's DFT results, put about 0.3 eV or more under their route's top. Hops in which atoms pass from site to site in a ring round the cell were left out. Each relaxed hop was traced from end to end, in steps that move no atom by more than about 1 Å, so a short one may have no points but its ends and its top. No frequencies were calculated. Each energy is a single point on 24 k-points, with a search for lower electronic states, extrapolated from a smearing of 0.15 eV. There the program solves a few k-points and interpolates to the rest, and the search's trials take a coarser mesh. The other methods are such single points on r²SCAN's deciding structures, on 24 k-points, scaled to their own volume of Mo: PBEsol (480 eV, lengths × 0.9932) and RPBE (480 eV, lengths × 1.008). Lengths, charges and moments are r²SCAN's. A route is a chain of hops that carries Be on without end, at least partly along the named direction, and its migration barrier is its highest point over that defect's lowest form. A guest and its vacancy or extra atom travel together, within about half the cell's width, so routes on which they part are left out. Each activation energy counts from the lowest state in its own cell, so where the interface binds the mover it can have a higher one than the crystal and still carry more. An activation energy adds the cost of forming that defect from the lowest state of Be in the same cell, with the host's atoms taken from or given to the perfect crystal.", "known_errors": "In random cases without a gap, a second search, twice as hard and on another potential, changed the easiest direction's value by 0.03 eV on average (2% of the mean value), and by over 0.1 eV in 4 of 32, and the other direction's by 0.02 eV on average (1% of the mean value), and by over 0.1 eV in 3 of 32. In tests, mostly of metals' grain boundaries, a new search in a cell of about twice the area changed the easiest direction's value by 0.15 eV on average (8% of the mean value), and by over 0.1 eV in 7 of 12, and the other direction's by 0.13 eV on average (6% of the mean value), and by over 0.1 eV in 3 of 11. One ordered boundary or interface at 0 K isn't a real one, which is more disordered and has many routes.", "lab_check": "This sort missed its lab check, of activation energies along wires' interfaces. Differences between liners or caps were off by 0.39 eV, or 128% of their measured size. Real liners and caps are often amorphous, and ours are crystals.", "clean_interface": {"method": "r²SCAN", "surface_cells_of_wire_and_partner": [15, 2], "angle_between_their_shortest_lattice_vectors_deg": 19.5, "wire_strain_percent": 0, "partner_principal_strains_percent": [3.6, 1.5], "wire_thickness_A": 13.0, "partner_thickness_A": 12.1, "wire_atoms_in_a_full_layer": 15, "wire_atoms_added_at_the_interface": 0, "wires_outer_layers": [{"atoms": 15, "spacing_from_the_partners_first_layer_A": 1.93}], "pairs_across_the_interface": {"Mo-N": {"shortest_A": 2.11, "within_2.7_A": {"pairs_per_nm2": 15.2, "mean_A": 2.3}}, "Mo-Si": {"shortest_A": 2.39, "within_3.18_A": {"pairs_per_nm2": 18.0, "mean_A": 2.68}}}, "work_of_parting_one_layer_within_the_wire_J_m2": 5.85, "found_by": "learned potentials' searches over translations and the number of the wire's atoms, with the lowest forms relaxed in r²SCAN. The orientation and termination were chosen, and the interface was kept sharp."}, "in_the_perfect_crystal": [{"defect": "Be on a site", "searched": {"PET-MAD": {"starts": 5, "forms": 1}, "r²SCAN": {"forms": 1}}, "forms": [{"form": "A", "Be": {"neighbours_A": {"Mo": [2.73, 2.73, 2.73, 2.73, 2.73, 2.73, 2.73, 2.73, 3.09, 3.1, 3.1, 3.1, 3.1, 3.1]}, "next_atom_beyond_those_A": 4.45, "Voronoi_volume_A3": 15.4, "from_the_nearest_Mo_site_A": 0.0, "Bader_charge_e": 0.71}, "over_the_lowest_form_eV": {"r²SCAN": 0.0}}], "lowest_form_over_the_lowest_state_of_Be_here_eV": {"r²SCAN": 0.0, "PBEsol": 0.0, "RPBE": 0.0}}, {"defect": "Be in place of Mo, with one Mo vacancy", "searched": {"PET-MAD": {"starts": 25, "forms": 8, "paths": 19}, "r²SCAN": {"forms": 8, "paths": 2, "further_tops_looked_at": 1}}, "forms": [{"form": "A", "Be": {"neighbours_A": {"Mo": [2.73, 2.73, 2.73, 2.73, 2.73, 2.73, 2.73, 2.74, 3.09, 3.09, 3.09, 3.09, 3.09, 3.1]}, "next_atom_beyond_those_A": 4.45, "Voronoi_volume_A3": 15.4, "from_the_nearest_Mo_site_A": 0.0, "Bader_charge_e": 0.71}, "emptiest_Mo_site_before_it_was_emptied": {"neighbours_A": {"Mo": [2.73, 2.73, 2.73, 2.73, 2.73, 2.73, 2.73, 2.73, 3.15, 3.15, 3.15, 3.15, 3.15, 3.15]}, "next_atom_beyond_those_A": 4.46, "Voronoi_volume_A3": 15.6}, "nearest_atom_to_that_site_now_A": 2.7, "Be_to_that_A": 5.23, "over_the_lowest_form_eV": {"r²SCAN": 0.0}}, {"form": "B", "Be": {"neighbours_A": {"Mo": [2.73, 2.73, 2.73, 2.73, 2.73, 2.73, 2.74, 2.74, 3.09, 3.09, 3.09, 3.09, 3.1, 3.11]}, "next_atom_beyond_those_A": 4.45, "Voronoi_volume_A3": 15.4, "from_the_nearest_Mo_site_A": 0.01, "Bader_charge_e": 0.71}, "emptiest_Mo_site_before_it_was_emptied": {"neighbours_A": {"Mo": [2.73, 2.73, 2.73, 2.73, 2.73, 2.73, 2.73, 2.73, 3.15, 3.15, 3.15, 3.15, 3.15, 3.15]}, "next_atom_beyond_those_A": 4.46, "Voronoi_volume_A3": 15.6}, "nearest_atom_to_that_site_now_A": 2.71, "Be_to_that_A": 6.86, "over_the_lowest_form_eV": {"r²SCAN": 0.01}}, {"form": "C", "Be": {"neighbours_A": {"Mo": [2.7, 2.7, 2.7, 2.72, 2.73, 2.73, 2.73, 3.09, 3.09, 3.09, 3.09, 3.09, 3.09]}, "next_atom_beyond_those_A": 4.44, "Voronoi_volume_A3": 16.7, "from_the_nearest_Mo_site_A": 0.02, "Bader_charge_e": 0.66}, "emptiest_Mo_site_before_it_was_emptied": {"neighbours_A": {"Mo": [2.73, 2.73, 2.73, 2.73, 2.73, 2.73, 2.73, 2.73, 3.15, 3.15, 3.15, 3.15, 3.15, 3.15]}, "next_atom_beyond_those_A": 4.46, "Voronoi_volume_A3": 15.6}, "nearest_atom_to_that_site_now_A": 2.67, "Be_to_that_A": 2.75, "over_the_lowest_form_eV": {"r²SCAN": 0.02}}, {"form": "D", "Be": {"neighbours_A": {"Mo": [2.73, 2.73, 2.73, 2.73, 2.73, 2.73, 2.73, 2.73, 3.08, 3.08, 3.09, 3.1, 3.1, 3.1]}, "next_atom_beyond_those_A": 4.45, "Voronoi_volume_A3": 15.4, "from_the_nearest_Mo_site_A": 0.0, "Bader_charge_e": 0.7}, "emptiest_Mo_site_before_it_was_emptied": {"neighbours_A": {"Mo": [2.73, 2.73, 2.73, 2.73, 2.73, 2.73, 2.73, 2.73, 3.15, 3.15, 3.15, 3.15, 3.15, 3.15]}, "next_atom_beyond_those_A": 4.46, "Voronoi_volume_A3": 15.6}, "nearest_atom_to_that_site_now_A": 2.7, "Be_to_that_A": 4.46, "over_the_lowest_form_eV": {"r²SCAN": 0.06}}, {"form": "E", "Be": {"neighbours_A": {"Mo": [2.7, 2.7, 2.7, 2.7, 2.73, 2.74, 2.74, 2.74, 3.05, 3.08, 3.08, 3.08, 3.08]}, "next_atom_beyond_those_A": 4.42, "Voronoi_volume_A3": 15.5, "from_the_nearest_Mo_site_A": 0.05, "Bader_charge_e": 0.61}, "emptiest_Mo_site_before_it_was_emptied": {"neighbours_A": {"Mo": [2.73, 2.73, 2.73, 2.73, 2.73, 2.73, 2.73, 2.73, 3.15, 3.15, 3.15, 3.15, 3.15, 3.15]}, "next_atom_beyond_those_A": 4.46, "Voronoi_volume_A3": 15.6}, "nearest_atom_to_that_site_now_A": 2.7, "Be_to_that_A": 3.2, "over_the_lowest_form_eV": {"r²SCAN": 0.21}}], "lowest_form_over_the_lowest_state_of_Be_here_eV": {"r²SCAN": 3.07, "PBEsol": 3.0, "RPBE": 2.78}, "main_hops": [{"hop": 1, "between_forms": ["C", "C"], "atoms_that_move_A": [["Be", 2.76]], "Be_at_the_top": {"neighbours_A": {"Mo": [2.59, 2.59, 2.59, 2.59, 2.59, 2.59]}, "next_atom_beyond_those_A": 3.39, "Voronoi_volume_A3": 18.6}, "top_over_its_two_ends_eV": {"r²SCAN": [0.5, 0.5]}, "top_over_the_lowest_form_eV": {"r²SCAN": 0.52}}, {"hop": 2, "between_forms": ["C", "E"], "atoms_that_move_A": [["Mo", 2.64]], "Mo_at_the_top": {"neighbours_A": {"Mo": [2.58, 2.59, 2.72, 2.74, 2.75], "Be": [2.67]}, "next_atom_beyond_those_A": 3.12, "Voronoi_volume_A3": 19.1, "Bader_charge_e": -0.0}, "top_over_its_two_ends_eV": {"r²SCAN": [1.27, 1.08]}, "top_over_the_lowest_form_eV": {"r²SCAN": 1.29}}], "lowest_route_in_any_direction": {"hops_in_a_repeat": 5, "repeat_A": 2.74, "highest_hop": 2, "migration_barrier_eV": {"r²SCAN": 1.29, "PBEsol": 1.21, "RPBE": 1.15}}}, {"defect": "Be as an interstitial, or on a site beside an interstitial Mo atom", "searched": {"PET-MAD": {"starts": 47, "forms": 5, "paths": 98}, "r²SCAN": {"forms": 1, "paths": 1}}, "forms": [{"form": "A", "Be": {"neighbours_A": {"Mo": [2.03, 2.03, 2.26, 2.26, 2.26, 2.26]}, "next_atom_beyond_those_A": 3.52, "Voronoi_volume_A3": 10.3, "from_the_nearest_Mo_site_A": 1.58, "Bader_charge_e": 1.01}, "over_the_lowest_form_eV": {"r²SCAN": 0.0}}], "lowest_form_over_the_lowest_state_of_Be_here_eV": {"r²SCAN": 3.15, "PBEsol": 3.23, "RPBE": 2.99}, "main_hops": [{"hop": 1, "between_forms": ["A", "A"], "atoms_that_move_A": [["Be", 1.58]], "Be_at_the_top": {"neighbours_A": {"Mo": [2.1, 2.1, 2.1, 2.1]}, "next_atom_beyond_those_A": 2.76, "Voronoi_volume_A3": 11.0, "Bader_charge_e": 0.99}, "top_over_its_two_ends_eV": {"r²SCAN": [0.81, 0.81]}, "top_over_the_lowest_form_eV": {"r²SCAN": 0.81}}], "lowest_route_in_any_direction": {"hops_in_a_repeat": 2, "repeat_A": 3.15, "highest_hop": 1, "migration_barrier_eV": {"r²SCAN": 0.81, "PBEsol": 0.74, "RPBE": 0.72}}}], "at_the_interface": [{"defect": "Be on a site", "searched": {"PET-MAD": {"starts": 46, "forms": 30}, "r²SCAN": {"forms": 1}}, "forms": [{"form": "A", "Be": {"height_A": -1.2, "neighbours_A": {"Si": [2.37], "Mo": [2.5, 2.55, 2.64, 2.67, 2.68, 2.79, 2.86, 2.98]}, "next_atom_beyond_those_A": 3.11, "Voronoi_volume_A3": 14.7, "from_the_nearest_Mo_site_A": 0.11, "Bader_charge_e": 0.93}, "over_the_lowest_form_eV": {"r²SCAN": 0.0}}]}, {"defect": "Be in place of Mo, with one Mo vacancy", "not_calculated": "The learned potential put this defect's forms, and any routes that it found, over 1 eV above another's."}, {"defect": "Be as an interstitial, or on a site beside an interstitial Mo atom", "searched": {"PET-MAD": {"starts": 310, "paths": 278}, "r²SCAN": {"paths": 15, "further_tops_looked_at": 2}}, "main_hops": [{"hop": 1, "between_forms": ["E", "C"], "atoms_that_move_A": [["Be", 2.37]], "Be_at_the_top": {"height_A": 1.28, "neighbours_A": {"N": [1.59, 1.68]}, "next_atom_beyond_those_A": 2.07, "Voronoi_volume_A3": 10.7, "Bader_charge_e": 1.67}}, {"hop": 2, "between_forms": ["E", "C"], "atoms_that_move_A": [["Be", 2.37]], "Be_at_the_top": {"height_A": 1.28, "neighbours_A": {"N": [1.59, 1.68]}, "next_atom_beyond_those_A": 2.07, "Voronoi_volume_A3": 10.7, "Bader_charge_e": 1.67}}, {"hop": 3, "between_forms": ["D", "B"], "atoms_that_move_A": [["Be", 3.25]], "Be_at_the_top": {"height_A": 0.4, "neighbours_A": {"N": [1.6]}, "next_atom_beyond_those_A": 2.18, "Voronoi_volume_A3": 11.5, "Bader_charge_e": 1.44}, "top_over_its_two_ends_eV": {"r²SCAN": [1.11, 1.6]}, "top_over_the_lowest_form_eV": {"r²SCAN": 1.91}}], "lowest_route_along_[-111]": {"hops_in_a_repeat": 12, "repeat_A": {"[-111]": 13.64, "[1-12]": 0.0}, "highest_hop": 1}, "lowest_route_along_[1-12]": {"hops_in_a_repeat": 4, "repeat_A": {"[-111]": 0.0, "[1-12]": 7.72}, "highest_hop": 3, "migration_barrier_eV": {"r²SCAN": 1.91, "PBEsol": 1.92, "RPBE": 1.69}}}], "no_result": "These searches give no activation energy along the interface, since its energies there include the clean cell's own gain.", "run_times": ["search for forms and paths on the learned potential PET-MAD, 16 runs (127 to 203 atoms): 1 to 1,739 s each on 8 vCPUs (AMD EPYC 9755).", "search for forms and paths on the learned potential PET-MAD, 2 runs (201 to 203 atoms): 8,638 to 10,871 s each on 16 vCPUs (AMD EPYC 9755).", "force constants on the learned potential PET-MAD, from which DFT's optimiser starts, 8 runs (202 to 203 atoms): 78 to 600 s each on 8 vCPUs (AMD EPYC 9755).", "r²SCAN relaxations of forms, paths and saddles in the DFT code, 9 runs (202 to 203 atoms): 19 to 271 s each on one H100.", "r²SCAN single point, with a search for lower electronic states, in the DFT code, 19 runs (127 to 203 atoms): 35 to 60 s each on one H100.", "PBEsol stresses of the perfect crystal, for its lattice, in the DFT code (1 atoms): 5 s on 16 vCPUs (AMD EPYC).", "PBEsol single point, with a search for lower electronic states, in the DFT code, 10 runs (127 to 203 atoms): 25 to 46 s each on one H100.", "RPBE stresses of the perfect crystal, for its lattice, in the DFT code (1 atoms): 4 s on 16 vCPUs (AMD EPYC).", "RPBE single point, with a search for lower electronic states, in the DFT code, 10 runs (127 to 203 atoms): 19 to 27 s each on one H100.", "r²SCAN single point, with a search for lower electronic states, in the DFT code (202 atoms): 45 s on one H200.", "PBEsol single point, with a search for lower electronic states, in the DFT code (202 atoms): 24 s on one H200.", "RPBE single point, with a search for lower electronic states, in the DFT code (202 atoms): 27 s on one H200.", "r²SCAN relaxations of forms, paths and saddles in the DFT code, 12 runs (127 to 129 atoms): 528 to 1,677 s each on 8 vCPUs (AMD EPYC 9755).", "r²SCAN single point, with a search for lower electronic states, in the DFT code (128 atoms): 387 s on 16 vCPUs (AMD EPYC).", "PBEsol single point, with a search for lower electronic states, in the DFT code (128 atoms): 217 s on 16 vCPUs (AMD EPYC).", "RPBE single point, with a search for lower electronic states, in the DFT code (128 atoms): 160 s on 16 vCPUs (AMD EPYC)."]}